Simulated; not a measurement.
{"material": "YCu₂ on F-terminated diamond(111)", "family": "contacts to diamond", "design": {"semiconductor": "diamond", "face": "(111)", "contact": "YCu2", "termination": "F"}, "name": "YCu₂ on F-terminated diamond(111)", "semiconductor": "diamond", "semiconductor_face": "(111)", "contact": "YCu2", "contact_structure": "relaxed from COD 2310298", "contact_space_group": "Imma", "spin": "none, so any magnetic order is left out", "terminating_element": "F", "segregated_element": null, "method": "Periodic cells of alternating semiconductor and contact, each with two interfaces and its own orientation of the contact, which takes the strain. The learned potential PET-MAD chose each cell's endings and arrangement. Our DFT code then relaxed all but the semiconductor's middle in r²SCAN (PAW, 480 eV). A barrier joins r²SCAN's Fermi level to the bulk's HSE06 band edges through the electrostatic potential in that middle, with spin–orbit coupling in the valence edge. It and the interface energy are means of the cell's two interfaces. The interface energy is against the bulk semiconductor and the strained contact, whose strain energy is the learned potential's, at the chemical potentials given, which are in the middle of any range that is left free, and against the pure element for any added atoms. That with no reservoir has each cell at the potentials that favour it least, of those that the two crystals allow. A relaxation has settled once its forces are under 0.12 eV/Å and the next step promises under 0.03 eV, or once they are under 0.35 eV/Å and two steps have gained under 0.03 eV.", "check_against_measurements": {"summary": "This method failed its comparison with measurements on such contacts. Against published hole barriers of 38 contacts on bare or terminated diamond, it was 0.62 eV off (root mean square), and 0.31 eV too high on average. The difference between two contacts or terminations was 0.66 eV off, which ties with the 0.67 eV of predicting none. Compounds and interface energies are unchecked. That comparison came before terminated faces were made to keep their order, and a rerun of most of those cases was no better. The calculated gap is 5.30 eV, against a measured 5.47 (as quoted by Baumann and Nemanich, Journal of Applied Physics 83, 2072, 1998). So these values are this method's, and aren't known to be a real contact's.", "properties": {}}, "notes": ["with one cell, the barrier is that of the arrangement found, and another search could give a different one", "the interface energy includes the added atoms' binding, against their own gas or crystal, so it can be negative", "every interface is clean and at 0 K; the search lets the outer 3 to 4 Å of each crystal mix, which for a reactive metal can take up most or all of the contact, as that may be only 11 Å thick", "the search is short and can miss the lowest arrangement, and the barriers have no image lowering or band bending", "the k-mesh is shifted to leave out the zone's centre, so states at a band's very edge aren't sampled; a negative barrier means that the Fermi level lies in the band, and its size is rough", "VASP supplied the band edges' small steps from the k-mesh to the true extrema, and the spin–orbit shift", "each face has one terminating atom for each of its outer atoms, and the search favoured arrangements that keep that layer on it under the contact"], "electron_barrier_eV": 0.36, "hole_barrier_eV": 4.93, "hse06_band_gap_eV": 5.3, "interface_energy_J_per_m2": -4.86, "interface_energy_with_no_reservoir_J_per_m2": -4.67, "values_are": "means over the cells", "cells_without_a_result": 0, "barrier_standard_error_eV": 0.23, "barrier_standard_error_is": "from the 0.23 eV by which such a contact's cells usually scatter", "chemical_potentials_against_the_elements_eV": {"C": 0.0, "Y": -0.39, "Cu": -0.19}, "cells": [{"contact_face": "(010)", "contact_strains_percent": [4.4, 2.2], "area_angstrom2": 32.9, "formula": "C108Cu16F12Y10", "electron_barrier_eV": 0.36, "hole_barrier_eV": 4.93, "interface_energy_J_per_m2": -4.86, "k_mesh": [6, 4, 1], "largest_force_eV_per_angstrom": 0.207, "relaxation_settled": true, "thickest_mixed_layer_angstrom": 0.0, "contact_atoms": 26, "contact_atoms_over_3.6_angstrom_from_the_semiconductors": 26, "structure_from_the_learned_potential": {"lattice_angstrom": [[0.0, 4.361, 0.0], [-7.553, 0.0, 0.0], [-3.793, 0.7, 37.009]], "species": ["Cu", "Cu", "Cu", "Cu", "Y", "Y", "F", "F", "F", "F", "F", "F", "C", "C", "C", "C", "C", "C", "C", "C", "C", "C", "C", "C", "C", "C", "C", "C", "C", "C", "C", "C", "C", "C", "C", "C", "C", "C", "C", "C", "C", "C", "C", "C", "C", "C", "C", "C", "C", "C", "C", "C", "C", "C", "C", "C", "C", "C", "C", "C", "C", "C", "C", "C", "C", "C", "C", "C", "C", "C", "C", "C", "C", "C", "C", "C", "C", "C", "C", "C", "C", "C", "C", "C", "C", "C", "C", "C", "C", "C", "C", "C", "C", "C", "C", "C", "C", "C", "C", "C", "C", "C", "C", "C", "C", "C", "C", "C", "C", "C", "C", "C", "C", "C", "C", "C", "C", "C", "C", "C", "F", "F", "F", "F", "F", "F", "Y", "Y", "Cu", "Cu", "Cu", "Cu", "Y", "Y", "Cu", "Cu", "Cu", "Cu", "Y", "Y", "Cu", "Cu", "Cu", "Cu", "Y", "Y"], "cartesian_positions_angstrom": [[-2.535, 1.469, -13.601], [-1.259, 3.649, -13.6], [-5.044, 1.47, -13.326], [-6.303, 3.652, -13.328], [-3.713, 3.65, -11.914], [-0.09, 1.471, -11.913], [-6.292, 0.73, -9.869], [-3.773, 0.752, -9.869], [-5.042, 2.905, -9.87], [-2.5, 2.897, -9.865], [-0.01, 2.933, -9.862], [-1.282, 0.713, -9.859], [-6.3, 0.73, -8.445], [-5.039, 2.909, -8.448], [-3.779, 0.729, -8.444], [-0.004, 2.908, -8.437], [-2.52, 2.907, -8.437], [-1.264, 0.724, -8.434], [-3.78, 3.635, -7.976], [-5.038, 1.456, -7.969], [-6.297, 3.636, -7.972], [-0.005, 1.456, -7.975], [-1.262, 3.635, -7.966], [-2.521, 1.452, -7.964], [-6.295, 3.634, -6.417], [-3.778, 3.631, -6.415], [-5.035, 1.456, -6.412], [-1.263, 3.63, -6.413], [-7.554, 1.45, -6.415], [-2.519, 1.449, -6.409], [-0.003, -0.004, -5.907], [-2.519, 4.356, -5.902], [-6.296, 2.181, -5.905], [-5.037, 4.36, -5.904], [-1.261, 2.178, -5.904], [-3.775, 2.18, -5.9], [-5.033, 4.359, -4.363], [-7.556, 0.0, -4.364], [-2.518, 4.356, -4.362], [-6.293, 2.179, -4.363], [-3.778, 2.18, -4.36], [-1.26, 2.183, -4.361], [-3.775, 0.725, -3.852], [-5.034, 2.907, -3.851], [-1.263, 0.729, -3.852], [-2.522, 2.905, -3.85], [-6.291, 0.724, -3.853], [-7.551, 2.906, -3.851], [-3.777, 0.727, -2.313], [-5.036, 2.907, -2.313], [-1.259, 0.727, -2.313], [-2.518, 2.907, -2.313], [-6.294, 0.727, -2.313], [-7.553, 2.907, -2.313], [-2.518, 1.454, -1.799], [-3.777, 3.634, -1.799], [0.0, 1.454, -1.799], [-1.259, 3.634, -1.799], [-5.036, 1.454, -1.799], [-6.294, 3.634, -1.799], [-2.518, 1.454, -0.257], [-3.777, 3.634, -0.257], [0.0, 1.454, -0.257], [-1.259, 3.634, -0.257], [-5.036, 1.454, -0.257], [-6.294, 3.634, -0.257], [-1.259, 2.18, 0.257], [-2.518, 4.361, 0.257], [-6.294, 2.18, 0.257], [0.0, 4.361, 0.257], [-3.777, 2.18, 0.257], [-5.036, 4.361, 0.257], [-1.259, 2.18, 1.799], [-2.518, 4.361, 1.799], [-6.294, 2.18, 1.799], [0.0, 4.361, 1.799], [-3.777, 2.18, 1.799], [-5.036, 4.361, 1.799], [0.0, 2.907, 2.313], [-1.259, 0.727, 2.313], [-5.036, 2.907, 2.313], [-6.294, 0.727, 2.313], [-2.518, 2.907, 2.313], [-3.777, 0.727, 2.313], [0.004, 2.912, 3.856], [-1.257, 0.733, 3.848], [-5.031, 2.911, 3.854], [-6.288, 0.731, 3.85], [-2.517, 2.908, 3.855], [-3.776, 0.728, 3.851], [-3.773, 3.639, 4.363], [-2.516, 1.452, 4.366], [-6.288, 3.641, 4.365], [-5.032, 1.458, 4.361], [0.004, 1.454, 4.362], [-1.258, 3.641, 4.364], [-5.035, 1.456, 5.902], [-3.778, 3.638, 5.905], [-2.517, 1.454, 5.909], [-6.295, 3.635, 5.906], [-1.258, 3.633, 5.908], [-0.0, 1.452, 5.904], [0.002, 4.36, 6.413], [-6.296, 2.18, 6.411], [-5.037, 0.003, 6.417], [-3.776, 2.181, 6.42], [-1.255, 2.18, 6.417], [-2.514, -0.001, 6.419], [-6.297, 2.176, 7.965], [-5.036, -0.009, 7.971], [-0.002, -0.006, 7.97], [-1.259, 2.175, 7.976], [-3.773, 2.175, 7.979], [-2.516, -0.008, 7.977], [-5.036, 2.898, 8.436], [-6.296, 0.723, 8.435], [0.0, 2.905, 8.441], [-1.257, 0.72, 8.445], [-3.777, 0.722, 8.44], [-2.518, 2.902, 8.451], [-6.283, 0.732, 9.862], [-1.263, 0.729, 9.866], [-5.055, 2.908, 9.861], [-7.539, 2.893, 9.865], [-2.501, 2.913, 9.871], [-3.78, 0.702, 9.865], [-3.867, 2.167, 11.92], [-7.495, -0.012, 11.922], [-2.532, -0.011, 13.332], [-1.274, 2.17, 13.333], [-5.041, -0.011, 13.606], [-6.316, 2.17, 13.608], [-0.278, 4.353, 15.193], [-3.531, 2.172, 15.193], [-6.312, 2.173, 16.475], [-5.046, 4.353, 16.477], [-1.258, 2.173, 17.201], [-2.545, 4.354, 17.203], [-4.149, 2.174, 18.504], [-7.218, 4.354, 18.504], [-2.55, 4.353, 19.815], [-1.264, 2.172, 19.815], [-5.049, 4.354, 20.536], [-6.316, 2.174, 20.537], [-0.284, 4.353, 21.817], [-3.537, 2.171, 21.818]]}, "structure_relaxed_in_r2scan": {"lattice_angstrom": [[0.0, 4.361, 0.0], [-7.553, 0.0, 0.0], [-3.778, 0.708, 37.263]], "species": ["Cu", "Cu", "Cu", "Cu", "Y", "Y", "F", "F", "F", "F", "F", "F", "C", "C", "C", "C", "C", "C", "C", "C", "C", "C", "C", "C", "C", "C", "C", "C", "C", "C", "C", "C", "C", "C", "C", "C", "C", "C", "C", "C", "C", "C", "C", "C", "C", "C", "C", "C", "C", "C", "C", "C", "C", "C", "C", "C", "C", "C", "C", "C", "C", "C", "C", "C", "C", "C", "C", "C", "C", "C", "C", "C", "C", "C", "C", "C", "C", "C", "C", "C", "C", "C", "C", "C", "C", "C", "C", "C", "C", "C", "C", "C", "C", "C", "C", "C", "C", "C", "C", "C", "C", "C", "C", "C", "C", "C", "C", "C", "C", "C", "C", "C", "C", "C", "C", "C", "C", "C", "C", "C", "F", "F", "F", "F", "F", "F", "Y", "Y", "Cu", "Cu", "Cu", "Cu", "Y", "Y", "Cu", "Cu", "Cu", "Cu", "Y", "Y", "Cu", "Cu", "Cu", "Cu", "Y", "Y"], "cartesian_positions_angstrom": [[-2.524, 1.462, -13.833], [-1.256, 3.643, -13.832], [-5.037, 1.464, -13.502], [-6.297, 3.644, -13.501], [-3.668, 3.643, -12.181], [-0.109, 1.462, -12.18], [-6.294, 0.704, -9.87], [-3.779, 0.716, -9.866], [-5.037, 2.894, -9.867], [-2.509, 2.889, -9.882], [0.0, 2.89, -9.865], [-1.265, 0.704, -9.884], [-6.295, 0.72, -8.459], [-5.034, 2.903, -8.458], [-3.776, 0.715, -8.459], [-0.001, 2.893, -8.459], [-2.517, 2.901, -8.457], [-1.259, 0.719, -8.458], [-3.774, 3.626, -7.977], [-5.036, 1.448, -7.977], [-6.296, 3.627, -7.977], [-0.002, 1.444, -7.975], [-1.26, 3.628, -7.979], [-2.516, 1.447, -7.98], [-6.297, 3.63, -6.421], [-3.777, 3.633, -6.422], [-5.036, 1.449, -6.42], [-1.259, 3.632, -6.422], [-7.554, 1.449, -6.418], [-2.516, 1.452, -6.422], [-0.001, -0.002, -5.909], [-2.517, 4.359, -5.914], [-6.294, 2.178, -5.91], [-5.038, 4.356, -5.913], [-1.259, 2.18, -5.91], [-3.776, 2.181, -5.916], [-5.04, 4.361, -4.371], [-7.553, -0.0, -4.369], [-2.516, 4.363, -4.371], [-6.298, 2.177, -4.368], [-3.777, 2.182, -4.372], [-1.256, 2.178, -4.368], [-3.778, 0.726, -3.856], [-5.039, 2.907, -3.856], [-1.257, 0.726, -3.853], [-2.515, 2.909, -3.856], [-6.297, 0.726, -3.852], [-7.553, 2.909, -3.853], [-3.777, 0.727, -2.313], [-5.036, 2.907, -2.313], [-1.259, 0.727, -2.313], [-2.518, 2.907, -2.313], [-6.294, 0.727, -2.313], [-7.553, 2.907, -2.313], [-2.518, 1.454, -1.799], [-3.777, 3.634, -1.799], [0.0, 1.454, -1.799], [-1.259, 3.634, -1.799], [-5.036, 1.454, -1.799], [-6.294, 3.634, -1.799], [-2.518, 1.454, -0.257], [-3.777, 3.634, -0.257], [0.0, 1.454, -0.257], [-1.259, 3.634, -0.257], [-5.036, 1.454, -0.257], [-6.294, 3.634, -0.257], [-1.259, 2.18, 0.257], [-2.518, 4.361, 0.257], [-6.294, 2.18, 0.257], [0.0, 4.361, 0.257], [-3.777, 2.18, 0.257], [-5.036, 4.361, 0.257], [-1.259, 2.18, 1.799], [-2.518, 4.361, 1.799], [-6.294, 2.18, 1.799], [0.0, 4.361, 1.799], [-3.777, 2.18, 1.799], [-5.036, 4.361, 1.799], [0.0, 2.907, 2.313], [-1.259, 0.727, 2.313], [-5.036, 2.907, 2.313], [-6.294, 0.727, 2.313], [-2.518, 2.907, 2.313], [-3.777, 0.727, 2.313], [0.0, 2.91, 3.854], [-1.258, 0.731, 3.854], [-5.036, 2.911, 3.853], [-6.294, 0.729, 3.854], [-2.517, 2.91, 3.854], [-3.775, 0.732, 3.857], [-3.777, 3.637, 4.371], [-2.515, 1.458, 4.372], [-6.295, 3.638, 4.373], [-5.037, 1.458, 4.37], [0.0, 1.458, 4.368], [-1.259, 3.638, 4.368], [-5.036, 1.458, 5.912], [-3.777, 3.639, 5.912], [-2.517, 1.457, 5.915], [-6.293, 3.641, 5.914], [-1.258, 3.64, 5.909], [0.002, 1.458, 5.91], [-0.001, 4.367, 6.423], [-6.293, 2.187, 6.423], [-5.034, 0.005, 6.422], [-3.777, 2.188, 6.418], [-1.258, 2.188, 6.42], [-2.517, 0.003, 6.421], [-6.292, 2.188, 7.98], [-5.038, 0.008, 7.977], [0.001, 0.01, 7.98], [-1.259, 2.191, 7.977], [-3.777, 2.19, 7.974], [-2.518, 0.011, 7.976], [-5.034, 2.916, 8.449], [-6.293, 0.735, 8.454], [0.001, 2.92, 8.46], [-1.258, 0.738, 8.458], [-3.779, 0.742, 8.456], [-2.52, 2.916, 8.457], [-6.285, 0.751, 9.887], [-1.262, 0.757, 9.872], [-5.034, 2.929, 9.881], [-7.561, 2.913, 9.868], [-2.511, 2.92, 9.87], [-3.781, 0.744, 9.863], [-3.905, 2.176, 12.14], [-7.448, -0.001, 12.136], [-2.53, -0.005, 13.454], [-1.268, 2.176, 13.454], [-5.042, -0.003, 13.794], [-6.31, 2.178, 13.792], [-0.302, 4.356, 15.324], [-3.496, 2.176, 15.325], [-6.292, 2.175, 16.557], [-5.058, 4.355, 16.557], [-1.272, 2.174, 17.309], [-2.526, 4.355, 17.308], [-4.135, 2.174, 18.599], [-7.213, 4.354, 18.597], [-2.518, 4.353, 19.89], [-1.272, 2.173, 19.891], [-5.055, 4.353, 20.628], [-6.29, 2.172, 20.628], [-0.286, 4.352, 21.884], [-3.501, 2.171, 21.884]]}}], "notes_on_the_results": {"notes": ["the search could add or remove atoms at the chemical potentials given, as if from a reservoir, and the interface energy includes what that gained; had the two crystals been their only source, with pure elements left over, the same cells would give −4.67 J/m², or less if those elements reacted in turn"]}, "run_times": ["structure search with the learned potential PET-MAD, 3 runs (146 to 232 atoms): 1,014 to 1,338 s each on 16 vCPUs (AMD EPYC, Intel Xeon).", "r²SCAN relaxation in our DFT code (146 atoms): 344 s on 16 vCPUs (Intel Xeon).", "r²SCAN single point in our DFT code (146 atoms): 730 s on 16 vCPUs (Intel Xeon)."]}